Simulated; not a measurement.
{"guest": "In", "face": "tetragonal WSi₂(112)", "about": "In in place of Si, from the face inwards. That bears on whether it gathers at the face of a growing film of WSi2, or is buried in it. The face was cut from the crystal with a = 3.23, c = 7.86 Å, with Si outermost. Its outer atoms shift off their symmetric places, in patterns that lie within 0.02 eV a cell of one another.", "method": "Plane-wave PAW DFT in VASP 6.6.1, with its usual datasets at 450 eV. rev-vdW-DF2 made the structures, from the proposals of the learned potential PET-MAD. RPBE, BEEF-vdW and r²SCAN+rVV10 are single points on those, with all lengths scaled to each one's own lattice. The face is an ideal one, in a small cell with no other defect, and energies are electronic unless they say otherwise. The slab is W20Si48, 10.4 Å thick with its lowest 20 atoms held, in a cell of 0.83 nm² by 24 Å. Its k-mesh is 3×2 shifted for structures and 4×4 shifted for energies, which are extrapolated from a Gaussian smearing of 0.2 eV, and have a dipole correction. The slab's runs have no spin, and each state was tested for a magnet from one start in rev-vdW-DF2. Against rev-vdW-DF2's, lengths are +0.5% in RPBE, +0.0% in BEEF-vdW, -0.6% in r²SCAN+rVV10. The guest is counted from InH3 less 3/2 H2, in the gas, and the atom that it replaces from solid Si, which needn't be in equilibrium with this compound.", "search": "One Si atom was replaced in each of 4 of its planes. At each site, PET-MAD relaxed 32 starts up to 1.5 Å off the site, and DFT the lowest one or two that stayed within 2.4 Å of it and left the other atoms on theirs. Any structure in which whole planes of the film had slid was set aside, even if lower, since these values are for the unfaulted film. The guest may be lower between the atoms, on top of the face, or where a neighbour has filled the site, none of which is sought here, and nor is any barrier.", "known_errors": ["Our check against measurements, mostly quoted ones, had only lone atoms in pure metals, with no halogen and only two on a lattice site. It added the interstitials' zero-point energies. For the deepest H's energy against the enthalpy of solution in the bulk, in 14 cases (H), rev-vdW-DF2 was off by a mean 0.11 eV (24% of their mean size), and by 21% in the changes between them, which met our mark. The first figure is 42% in RPBE, 52% in BEEF-vdW and 23% in r²SCAN+rVV10. For the face's state against the deepest, beside the enthalpy of segregation, in 15 cases (C, S, Si and H), rev-vdW-DF2 was off by a mean 0.29 eV (23% of their mean size), and by 56% in the changes between them, which missed our mark. The first figure is 25% in RPBE, 25% in BEEF-vdW and 30% in r²SCAN+rVV10. Those on a lattice site were off by 0.70 eV (50%) and 0.75 eV (79%), against measurements that we had marked beforehand as weak.", "In random samples, the differences between a case's states and tops moved by a mean 0.01 eV (1% of their mean size) and at most 0.10 eV, in 174 cases, with two more k-points each way in rev-vdW-DF2. Lone atoms' formation energies then moved by a mean 0.01 eV (1% of their mean size) and at most 0.14 eV, in 171 cases. The Bader charges' grid wasn't tested.", "Our DFT code, a second code with its own datasets, differed on the energies between states and tops by a mean 0.02 eV (1% of their mean size) and at most 0.14 eV, in 122 cases, and in r²SCAN+rVV10 by a mean 0.02 eV (1% of their mean size) and at most 0.15 eV, in 122 cases. It didn't repeat the formation energies.", "On lattice sites, a larger slab moved those differences in rev-vdW-DF2 by a mean 0.11 eV (13% of their mean size) and at most 0.53 eV, in 18 cases, and the formation energies by a mean 0.09 eV (5% of their mean size) and at most 0.59 eV, in 20 cases.", "Between the atoms, a larger slab moved those differences in rev-vdW-DF2 by a mean 0.08 eV (4% of their mean size) and at most 0.37 eV, in 9 cases, and the formation energies by a mean 0.05 eV (4% of their mean size) and at most 0.20 eV, in 9 cases.", "With three times the starts, on the same potential, 1 of 119 states and 1 of 15 tops were new or over 0.05 eV lower."], "sites": [{"site_under_the_outermost_atoms_Å": 0.0, "the_guest_lies": "in the site", "formation_energy_eV": {"rev-vdW-DF2": -2.27, "RPBE": -1.83, "BEEF-vdW": -2.2, "r²SCAN+rVV10": -2.21, "range": "0.44 eV, 21% of their mean size", "signs": "agree"}, "energy_over_that_at_4.4_Å_eV": {"rev-vdW-DF2": -2.51, "RPBE": -2.65, "BEEF-vdW": -2.78, "r²SCAN+rVV10": -2.54, "range": "0.27 eV, 10% of their mean size", "signs": "agree"}, "in_rev-vdW-DF2": {"move_off_the_site_Å": 0.59, "height_over_the_clean_face's_outermost_atoms_Å": 0.58, "nearest_neighbours_Å": {"W": [2.83, 3.06], "Si": [2.87, 2.88, 3.03, 3.25, 3.27]}, "bader_charge_e": 0.32, "largest_move_of_a_film_atom_Å": 0.14, "it_and_its_neighbours_Å": "In 0.00 0.00 0.58; W 0.01 -2.17 -1.23; Si -2.28 1.36 -0.52; Si 2.28 1.37 -0.53; Si 0.00 0.18 -2.44; W 0.01 2.47 -1.22; Si -2.26 -0.91 -1.57; Si 2.27 -0.92 -1.59"}}, {"site_under_the_outermost_atoms_Å": 0.5, "the_guest_lies": "in the site", "formation_energy_eV": {"rev-vdW-DF2": -1.8, "RPBE": -1.34, "BEEF-vdW": -1.67, "r²SCAN+rVV10": -1.8, "range": "0.46 eV, 28% of their mean size", "signs": "agree"}, "energy_over_that_at_4.4_Å_eV": {"rev-vdW-DF2": -2.04, "RPBE": -2.15, "BEEF-vdW": -2.25, "r²SCAN+rVV10": -2.13, "range": "0.21 eV, 10% of their mean size", "signs": "agree"}, "in_rev-vdW-DF2": {"move_off_the_site_Å": 0.63, "height_over_the_clean_face's_outermost_atoms_Å": 0.11, "nearest_neighbours_Å": {"Si": [2.78, 2.79, 2.82, 3.0], "W": [2.91, 2.92, 3.23]}, "bader_charge_e": 0.26, "largest_move_of_a_film_atom_Å": 0.18, "it_and_its_neighbours_Å": "In 0.00 0.00 0.11; Si 2.45 -1.30 -0.04; Si -2.47 -1.30 -0.03; Si 0.00 2.21 -1.65; W -2.34 1.08 -1.23; W 2.35 1.08 -1.23; Si 0.01 -2.36 -1.73; W 0.01 -0.05 -3.11"}}, {"site_under_the_outermost_atoms_Å": 2.5, "the_guest_lies": "in the site", "formation_energy_eV": {"rev-vdW-DF2": 0.49, "RPBE": 1.07, "BEEF-vdW": 0.83, "r²SCAN+rVV10": 0.61, "range": "0.58 eV, 77% of their mean size", "signs": "agree"}, "energy_over_that_at_4.4_Å_eV": {"rev-vdW-DF2": 0.26, "RPBE": 0.26, "BEEF-vdW": 0.25, "r²SCAN+rVV10": 0.28, "range": "0.03 eV, 11% of their mean size", "signs": "agree"}, "in_rev-vdW-DF2": {"move_off_the_site_Å": 0.11, "height_over_the_clean_face's_outermost_atoms_Å": -2.43, "nearest_neighbours_Å": {"Si": [2.64, 2.65, 2.7, 2.7, 2.74, 3.16, 3.16, 3.19], "W": [2.71, 2.71, 2.74, 2.75, 2.78]}, "bader_charge_e": 0.23, "largest_move_of_a_film_atom_Å": 0.54, "it_and_its_neighbours_Å": "In 0.00 0.00 -2.43; Si -0.02 -2.27 -3.77; Si -0.50 -0.14 0.17; Si 2.28 -1.11 -1.51; Si -0.02 2.35 -3.76; W -0.02 2.39 -1.15; W -0.02 -2.37 -1.10; Si -2.36 -1.10 -1.57; W -0.02 0.07 -5.16; W 2.34 1.26 -3.16; W -2.38 1.25 -3.15; Si 2.19 1.24 -0.51; Si 2.25 -1.04 -4.38; Si -2.29 -1.04 -4.39"}}, {"site_under_the_outermost_atoms_Å": 4.4, "the_guest_lies": "in the site", "formation_energy_eV": {"rev-vdW-DF2": 0.24, "RPBE": 0.81, "BEEF-vdW": 0.58, "r²SCAN+rVV10": 0.33, "range": "0.57 eV, 116% of their mean size", "signs": "agree"}, "in_rev-vdW-DF2": {"move_off_the_site_Å": 0.09, "height_over_the_clean_face's_outermost_atoms_Å": -4.33, "nearest_neighbours_Å": {"Si": [2.67, 2.67, 2.71, 2.71, 2.89, 3.12, 3.12], "W": [2.68, 2.72, 2.76, 2.76, 2.81]}, "bader_charge_e": 0.22, "largest_move_of_a_film_atom_Å": 0.24, "it_and_its_neighbours_Å": "In 0.00 0.00 -4.33; Si -2.33 -1.14 -3.73; Si 2.33 -1.14 -3.73; W 0.00 -2.36 -3.06; Si 0.00 2.31 -5.75; Si 0.00 -2.29 -5.77; W 0.00 2.40 -3.06; W 2.35 1.21 -5.12; W -2.35 1.21 -5.12; W 0.00 0.05 -7.13; Si -0.01 0.08 -1.44; Si -2.26 1.15 -2.51; Si 2.26 1.15 -2.52"}}], "doubts": ["Some of these results are doubtful; see the notes after them."], "notes_on_the_results": {"doubts": ["The state at 2.5 Å isn't the lowest that was found. A structure with one of the film's atoms moved by over 1.5 Å lies 1.74 eV lower, in rev-vdW-DF2 on the structures' mesh, and such structures weren't sought for themselves."]}, "run_times": ["rev-vdW-DF2 single points on a crystal at several volumes in VASP, 2 runs (2 to 3 atoms): 327 to 395 s each on 16 vCPUs (AMD EPYC, Intel Xeon).", "RPBE single points on a crystal at several volumes in VASP, 2 runs (2 to 3 atoms): 23 to 76 s each on 16 vCPUs (AMD EPYC, Intel Xeon).", "BEEF-vdW single points on a crystal at several volumes in VASP, 2 runs (2 to 3 atoms): 395 to 552 s each on 16 vCPUs (AMD EPYC).", "r²SCAN+rVV10 single points on a crystal at several volumes in VASP, 2 runs (2 to 3 atoms): 250 to 367 s each on 16 vCPUs (AMD EPYC).", "a search with the learned potential PET-MAD, 5 runs (68 atoms): 39 to 108 s each on 16 vCPUs (AMD EPYC, Intel Xeon).", "rev-vdW-DF2 relaxation of a slab in VASP, with the learned potential PET-MAD choosing the steps, 8 runs (68 atoms): 447 to 1,604 s each on 16 vCPUs (AMD EPYC, Intel Xeon).", "rev-vdW-DF2 single point on a slab in VASP, with Bader's charges by critic2, 5 runs (68 atoms): 507 to 676 s each on 16 vCPUs (AMD EPYC, Intel Xeon).", "RPBE, BEEF-vdW and r²SCAN+rVV10 single points on a slab in VASP, 5 runs (68 atoms): 1,753 to 5,540 s each on 16 vCPUs (AMD EPYC, Intel Xeon).", "rev-vdW-DF2 test for spin in VASP, 5 runs (68 atoms): 950 to 4,636 s each on 16 vCPUs (AMD EPYC, Intel Xeon).", "rev-vdW-DF2 relaxation of a molecule, and its single points in four functionals, in VASP, 2 runs (2 to 4 atoms): 132 to 344 s each on 16 vCPUs (AMD EPYC)."]}